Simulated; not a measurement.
{"formula": "Sr2Pd4GeSb3", "space_group": "P-4m2", "property": "optical response and colour of a metal", "method": {"name": "r²SCAN", "program": "dft", "known_error": "In our tests on 21 metals, its reflectance near 633 nm missed the measured one by 4 percentage points in the median, but by 19 to 28 in copper, TiN and AuAl₂, and in an earlier test by 38 in VN."}, "notes": ["The spectrum is that of independent particles, without local fields or spin–orbit coupling. The free electrons' damping isn't calculated, but taken as 0.1 eV. The transitions between bands are smeared by 0.1 eV, and their lifetimes, which would smooth peaks and dips, are left out.", "A reflectance is a flat surface's at normal incidence, and the colour is that of its mirror reflection in daylight. They and ε are means over polarisations. The film is free-standing and has that mean ε, and the sunlight is AM1.5G. The sphere is far smaller than the wavelength, and a value for a range is a mean over photon energy. The dip is the lowest clear local minimum from 390 to 750 nm, and its place is only rough.", "The lowest plasmon is taken as the first energy at which ε₁ rises through zero with an ε₂ under 2, or under 5 if that zero is sharp. The strongest peak of energy loss can lie far higher. Over 8 eV ε₁ often grazes zero, so the plasmon can be many eV wide, and another zero could have counted. Its energy hasn't been tested against measurement."], "values": {"unscreened_plasma_energy_of_free_electrons_eV": 4.53, "least_unscreened_plasma_energy_over_polarisations_eV": 3.41, "polarisation_of_plasmon_and_onset": "across c", "lowest_plasmon_eV": 13.0, "interband_onset_eV": null, "reflectance_percent": {"450 nm": 24, "550 nm": 57, "633 nm": 65, "650 nm": 65}, "permittivity_at_633_nm": {"ε1": -8.0, "ε2": 8.6}, "dip_in_reflectance": {"wavelength_nm": 430, "reflectance_percent": 21}, "interband_ε2": {"0.5 eV": 63, "0.75 eV": 39, "1 eV": 26, "1.25 eV": 21, "1.5 eV": 14, "2 eV": 7.8, "3 eV": 4.8, "5 eV": 7.2}, "plasmonic_quality_−ε1/ε2_at_633_nm": 0.93, "colour_CIELAB": {"L*": 80, "a*": -3, "b*": 35, "C*": 35}, "sunlight_absorbed_by_an_opaque_piece_percent": 38, "daylight_through_a_10_nm_film_percent": 53, "width_of_hyperbolic_range_eV": 0.0, "absorption_of_a_small_sphere_in_water_um2_per_um3": {"400 to 700 nm": 33, "700 to 1350 nm": 6.0}, "mean_interband_ε2_from_800_to_2500_nm": 30}, "structure": {"cell": {"a": 4.587, "c": 10.71}, "sites": [["Sr", "2g", 0, 0.5, 0.25], ["Pd", "1a", 0, 0, 0], ["Pd", "1b", 0.5, 0.5, 0], ["Pd", "2g", 0, 0.5, 0.6217], ["Ge", "1c", 0.5, 0.5, 0.5], ["Sb", "1d", 0, 0, 0.5], ["Sb", "2g", 0, 0.5, 0.8695]], "relaxed_in": "r²SCAN", "starting_structure": "a calculated one from the Alexandria database"}, "ground_state": {"method": "r²SCAN", "program": "dft", "energy_above_hull_meV_per_atom": 6, "magnetic_order": "none"}, "notes_on_the_results": {"notes": ["The free electrons' plasma energy is 4.53 eV (5.0 across c and 3.4 along c). The plasmon is given for light polarised across c, where the crystal conducts best. That polarisation's ε₁ first rises through zero at 2.61 eV, but with an ε₂ of 4.2 that is too damped to count as a plasmon. With such a loss a zero counts only if its width is under a fifth of its energy, and this one's width is 0.70 eV. The lowest zero that is sharp, or has little loss, is the plasmon at 13.00 eV. By axis, the lowest plasmons are: none under 8 eV (a zero at 2.61 eV is too damped) across c and 2.76 eV along c.", "Up to 8 eV, the mean ε₂ of the transitions between bands has a local peak of 7.6 at 3.9 eV. For light polarised across c, the ε₂ of the transitions between bands is already over 1 at 0.3 eV, the lowest energy that is looked at, so no onset is given. A clear window, in which it stays under 1 just above the plasmon, is looked for only where the plasmon lies under 5 eV.", "At 633 nm, depending on the polarisation, it reflects 63% across c and 68% along c, a contrast of 6 points by the unrounded values.", "Between 0.5 and 5 eV, a small sphere of it in water absorbs with its most prominent peak at 2.46 eV, where its cross-section for each volume is 59 μm² per μm³ and ε is −3.1 + 3.7i for the polarisation that absorbs most. The sphere's plasmon needs ε₁ near −3.5 and a small ε₂.", "From 5.48 eV to 5.88 eV, ε₁ is negative for one polarisation and positive for another, and that is the widest of several such stretches. But to count as hyperbolic it has to be larger in size than ε₂ in both, and no such range is 0.05 eV wide. Within that stretch it comes nearest at 5.68 eV, where ε is 0.15 + 5.8i across c and −0.66 + 6.1i along c."]}, "run_times": {"this_property": ["r²SCAN single point with independent-particle optics (10 atoms, 256 k-points, 128-point k-mesh for the optics, 172 bands, k·p interpolation between the k-points): 95 s on 4 vCPUs (AMD EPYC)."]}}